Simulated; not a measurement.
{"formula": "Fe3Pt", "space_group": "Pm-3m", "property": "plasma frequency and Fermi velocity", "method": {"name": "r²SCAN", "program": "The DFT code and BoltzTraP2 26.3.1", "known_error": "In our tests on 28 metals, its plasma frequencies missed the measured ones by 13% in the median and were mostly too high, most of all in the magnets Fe and FeSn, at 1.7 and 2.6 times the measured."}, "notes": ["BoltzTraP2 interpolated the bands from 146 irreducible k-points. The sums over the Fermi surface are at 300 K, without spin–orbit coupling. The plasma frequency is Drude's, unscreened. All electrons are taken to have one mean free path λ, which isn't calculated. Correlations that make electrons heavier are left out.", "These are the figures of the magnetic order that is given, and can change much with that order.", "The remaining notes are on the crystal's structure and ground state.", "A real form can lie above another if it is made at high pressure or temperature. DFT can also misrank two forms, as r²SCAN puts rutile above anatase, and hcp Co above bcc.", "r²SCAN puts the magnetic metals Cr, Fe and Co too low in energy beside many of their compounds, so one that has been made can seem unstable, most of all where that element is among its competing phases.", "r²SCAN can give a metal moments that are too large, or that the real one lacks, and can choose the wrong order."], "caution": "The crystal's structure or ground state is in some doubt; see the notes after the results.", "structure": {"cell": {"a": 3.746}, "sites": [["Fe", "3c", 0, 0.5, 0.5], ["Pt", "1a", 0, 0, 0]], "relaxed_in": "r²SCAN", "starting_structure": "a measured one from the Crystallography Open Database"}, "values": {"plasma_frequency_eV": 6.18, "rms_fermi_velocity_1e5_m_per_s": 4.54, "resistivity_times_mean_free_path_1e-16_ohm_m2": 8.14, "spin_polarisation_of_current_percent": 42}, "ground_state": {"method": "r²SCAN", "program": "dft", "energy_above_hull_meV_per_atom": 52, "magnetic_order": "ferromagnetic"}, "notes_on_the_results": {"notes": ["The mean plasma frequency is 5.22 eV for the majority spin and 3.32 eV for the minority spin, which add in squares. In these sums the two spins have 0.11 and 0.82 states per eV and atom, with root-mean-square velocities of 11.0 and 2.60 × 10⁵ m/s. With one relaxation time, the current's spin polarisation is 42%, in favour of the majority spin.", "The remaining notes are on the crystal's structure and ground state.", "The crystal lies 52 meV per atom above another structure of this formula, one from Alexandria in space group Pm-3n."]}, "run_times": {"this_property": ["r²SCAN single point with band energies, 3 runs (4 atoms, 4,000 k-points, spin-polarised): from 44 s (bands at 320 k-points) to 57 s (bands at 60 k-points) on 4 vCPUs, summing to 2.5 min.", "BoltzTraP2, band interpolation and Boltzmann transport, 2 runs (4 atoms, 11 bands): 17 s (60 irreducible k-points) and 18 s (146 irreducible k-points) on 4 vCPUs (AMD EPYC).", "Together these used 12 vCPU-minutes."]}}